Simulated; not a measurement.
{"formula": "AuRhSe2", "space_group": "R-3m", "property": "elastic stiffness", "method": {"name": "r²SCAN, from the stresses under strains of about 1% with the atoms relaxed, at 0 K", "program": "dft", "known_error": "In our tests of r²SCAN on semiconductors and insulators without moments, the bulk modulus was typically 6% from the measured one (167 crystals), and the shear modulus 4%, mostly too high (57). The strained cells have tetrahedra with Blöchl's correction."}, "notes": ["The constants are the independent ones, in Voigt's notation, with x along a and y in the plane of a and b.", "The first three moduli are a polycrystal's, as Hill's means of Reuss's and Voigt's bounds, and they give the sound speeds and the Debye temperature. The hydrostatic bulk modulus is a single crystal's, in the limit of zero pressure. The minimum conductivity is Cahill's estimate of what vibrations alone would carry in the same solid fully disordered, at high temperature, and isn't the crystal's.", "An elastically stable crystal can still have unstable vibrations.", "The values leave out spin–orbit coupling.", "The remaining notes are on the crystal's structure and ground state.", "With spin–orbit coupling a gap in r²SCAN is usually too narrow, so it needn't be nearer the real one than the gap without."], "caution": "Some of these results are doubtful; see the notes after them.", "structure": {"cell": {"a": 3.721, "c": 21.993}, "sites": [["Au", "3a", 0, 0, 0], ["Rh", "3b", 0, 0, 0.5], ["Se", "6c", 0, 0, 0.11]], "relaxed_in": "r²SCAN", "starting_structure": "a calculated one from the Alexandria database"}, "values": {"bulk_modulus_GPa": 94.7, "shear_modulus_GPa": 27.2, "young_modulus_GPa": 74.6, "poisson_ratio": 0.37, "elastically_stable": true, "elastic_constants_GPa": {"C11": 121, "C12": 52.3, "C13": 76.5, "C33": 276, "C44": 12.8, "C14": -0.7}, "density_g_per_cm3": 8.65, "hydrostatic_bulk_modulus_GPa": 86.3, "bulk_modulus_bounds_GPa": [86.3, 103], "shear_modulus_bounds_GPa": [21.6, 32.9], "universal_anisotropy_index": 2.8, "bulk_over_shear_modulus": 3.48, "young_moduli_along_x_y_z_GPa": [90.4, 90.4, 208], "linear_compressibilities_along_x_y_z_per_TPa": [5.51, 5.51, 0.57], "longitudinal_sound_speed_km_per_s": 3.89, "transverse_sound_speed_km_per_s": 1.77, "mean_sound_speed_km_per_s": 2.0, "debye_temperature_K": 213, "minimum_lattice_thermal_conductivity_W_per_m_K": 0.53}, "ground_state": {"method": "r²SCAN", "program": "dft", "energy_above_hull_meV_per_atom": 15, "magnetic_order": "none"}, "notes_on_the_results": {"notes": ["The crystal is so anisotropic that its polycrystal's shear modulus, and what follows from that, is only a rough guide.", "The remaining notes are on the crystal's structure and ground state.", "In r²SCAN, a gap as narrow as this crystal's is often half the real one, or less."]}, "run_times": {"this_property": ["r²SCAN relaxation in a fixed cell for the elastic constants, 4 runs (4 atoms, 20×20×20 k-mesh, 3 steps): 36 to 50 s each on 16 vCPUs (AMD EPYC), summing to 2.9 min."]}}